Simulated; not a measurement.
{"material": "rutile TiO₂ with 2 B for Ti and 1 O vacancy in 12 formula units, in the lowest arrangement found, stress-free", "wanted": "its permittivity, soft modes and gap, as a capacitor's dielectric", "series": ["rutile TiO₂ with 2 M for Ti and 1 O vacancy in 12 formula units, in the lowest arrangement found, stress-free: M changes", "rutile TiO₂ with n times 2 B for Ti and 1 O vacancy, in the lowest arrangement found, stress-free: the share changes"], "method": "Plane-wave PAW DFT in VASP 6.6.1 (a patched build, r10), at 0 K and without spin, in a neutral periodic cell, Ti₁₀B₂O₂₃. It has a cutoff of 600 eV, mostly the GW potentials, a correction for Pulay stress, and 8 k-points, moved a quarter of a step off Γ. The learned potential PET-MAD relaxed all 38 distinct arrangements of the added and missing atoms. It then searched for distortions from 212 shaken starts, and PBEsol relaxed its lowest 4 minima and went on from the lowest. The arrangements had two searches, of which the second and longer favoured symmetric ones, and replaced the first only if PBEsol put it 3 meV per formula unit lower. As the cell repeats, its added B atoms form endless rows of sites under 4.7 Å apart. Each functional relaxed the atoms and the lattice itself, and went on downhill wherever a vibration at Γ was unstable, alone or with a strain, whose stiffness was taken from the learned potential. So only distortions with this cell's period were tried. Force constants are by central differences: along all 102 directions in PBEsol, and along the soft and polar ones (18 in r²SCAN+rVV10 and 21 in the LDA) in the others, with PBEsol's between the rest. Optical permittivities and Born charges are by perturbation theory, which VASP doesn't have for meta-GGAs. So each permittivity that is labelled r²SCAN+rVV10 has that functional's structure and forces, but PBEsol's optical part and Born charges on that structure. For fields of 1 MV/cm, the atoms are relaxed at fixed strain under the field's forces on their zero-field Born charges, with the symmetry that the field leaves. Gaps are on a finer mesh through Γ. A hybrid's is for the r²SCAN+rVV10 structure, as PBEsol's gap there plus the hybrid's change from it on a coarse mesh. The dielectric-dependent hybrid is PBE0 with its share of exact exchange set to 1 over PBEsol's mean optical permittivity there.", "definitions": "Permittivities are relative and at fixed strain, for one domain with classical ions at 0 K, and have no part from moving walls, hopping defects or carriers. a, b and c are the conventional axes of the ideal rutile structure, as this cell deforms them. Where it shears them, values along a, b and c are along the three perpendicular directions that lie nearest to them. A mean is a third of the trace. A numerical range is for every force constant being 0.1 eV/Å² stiffer or softer, and a permittivity is given as over a value where a direction that carries a dipole is too flat to resolve. The permittivity between two fields is the change in electric displacement over the change in field, each applied to the relaxed cell. An axis's soft mode is the lowest transverse vibration that gives at least a tenth of the ions' permittivity along it, or else the one that gives most. Where several give about a tenth, a slight change in the forces can change which that is. A negative frequency is an imaginary one. A polar distortion is one that allows a polarisation which the ions on their ideal sites wouldn't, and may be only a dopant's off-centring. Shifts are from the nearest ideal sites, less the anions' mean shift. Their polarisation has no part from the electrons, and includes that of the atoms that move around a dopant or vacancy, which isn't ferroelectricity. Space groups hold within 0.012 Å, and coordinations are Hoppe's effective ones. A cell's framework is the bonds of the cations on Ti's sites, up to 1.3 times each one's mean length. The cell counts as its phase while it keeps most of the ideal framework's bonds, gains few others, and keeps roughly its shape, so it may be tilted, distorted, or rebuilt around a dopant.", "known_errors": ["Against measurements, where the first method is judged by marks that were set beforehand. In these checks alone, a cell with any polar distortion counts as having a 1/ε of 0, since none of the measured crystals is ferroelectric.", "1/ε of rutile, anatase, SnO₂ and GeO₂ at room temperature, in r²SCAN+rVV10, PBEsol and the LDA: 7 values are off by a mean 27%, 31% and 21%, or with signs −23%, −31% and −19% (mark 20%). That misses.", "1/ε of rutile, titanates and BaZrO₃ under 50 K, in r²SCAN+rVV10, PBEsol and the LDA: 6 values are off by a mean 32%, 49% and 31%, or with signs −27%, −49% and −2.7% (mark 20%). That misses.", "1/ε between undoped oxides or their axes, in r²SCAN+rVV10, PBEsol and the LDA: 20 changes are off by 23%, 24% and 26% of their mean size (mark 50%); the sign is right in 20, 20 and 20 of 20 (mark 80%). That passes. Scored again afterwards, with each polar cell's own permittivity: 20 changes are off by 24%, 26% and 26% of their mean size; the sign is right in 20, 19 and 20 of 20.", "1/ε with doping or alloying, in rutile, perovskites and MgO, where Al in rutile has only a sign, in r²SCAN+rVV10, PBEsol and the LDA: 7 changes are off by 132%, 122% and 136% of their mean size (mark 50%); the sign is right in 8, 5 and 7 of 10 (mark 80%). That misses. Scored again afterwards, with each polar cell's own permittivity: 7 changes are off by 62%, 72% and 63% of their mean size; the sign is right in 8, 6 and 7 of 10.", "SrTiO₃'s permittivity between ±1 MV/cm at room temperature, from a fit that is probably extrapolated, and which of two directions in rutile a field lowers more, in r²SCAN+rVV10, PBEsol and the LDA: 1 value is off by 39%, 54% and 17%, or with signs 39%, 54% and 17% (mark 30%); the sign is right in 1, 1 and 1 of 1 (mark 100%). That misses.", "Undoped oxides' soft modes at room temperature, in r²SCAN+rVV10, PBEsol and the LDA: 11 values are off by a mean 17%, 27% and 15%, or with signs −14%, −27% and −9% (mark 15%). That misses.", "Undoped oxides' lattice constants at room temperature, in r²SCAN+rVV10, PBEsol and the LDA: 12 values are off by a mean 0.2%, 0.3% and 1.2%, or with signs −0.2%, −0.3% and −1.2% (mark 0.5%). That passes.", "Undoped oxides' optical permittivity, which for the first method is PBEsol's on its structure, in r²SCAN+rVV10, PBEsol and the LDA: 7 values are off by a mean 15%, 16% and 15%, or with signs 15%, 16% and 15% (mark 10%). That misses.", "Undoped oxides' gaps, mostly optical ones, in HSE06, the dielectric-dependent hybrid, r²SCAN+rVV10, PBEsol and the LDA: 18 values are off by a mean 8%, 6%, 29%, 42% and 40%, or with signs −2.6%, 3.0%, −29%, −42% and −40% (mark 10%); 11 changes are off by 38%, 20%, 38%, 48% and 43% of their mean size (mark 50%); the sign is right in 10, 11, 10, 9 and 10 of 11 (mark 80%). That passes.", "Undoped rutile TiO₂ is much too soft here. Its permittivity in r²SCAN+rVV10 is about 270 along a and 440 along c, against a measured 90 and 167 at room temperature, and 115 and 251 at 4 K (Samara and Peercy). So it probably turns polar too readily with strain or dopants. In PBEsol even the stress-free crystal distorts, by its vibration at (½, ½, ¼), which the real one doesn't.", "A ferroelectric cell's permittivity is that of one frozen domain. So a dopant or strain that makes it more polar can lower it here, and yet raise it at room temperature, by bringing the Curie point nearer. No such permittivity has a check against measurements.", "A finer k-mesh moved a soft mode's force constant by up to 0.1 eV/Å² in rutile, anatase and SrTiO₃, which is about 3% of a permittivity of 100, and 30% of one of 1,000. Equivalent axes can differ by as much. Four cases were repeated whole on finer meshes, which moved their gaps by under 1%.", "In the first 63 repeats in Quantum ESPRESSO, with other potentials, PBEsol's 1/ε differed by a median 3%. Soft crystals differed more: KTaO₃'s permittivity was about 330 here and 2,500 there, and BaO's 109 and 75.", "A doped cell is one arrangement, and not an average over them. So the arrangement, and the cell's shape, can decide the sign of a change, and of a trend with the share.", "The learned potential slightly favours polar forms. Of the first 135 cells that were searched again from another seed, two ended lower, by 1 and 4 meV per formula unit. "], "doubts": ["Some of these results are doubtful; see the notes after them."], "static_permittivity_along_a_b_c": {"r²SCAN+rVV10": [61.5, 74.2, 75.7], "PBEsol": [69.7, 88.0, 93.7], "LDA": [55.2, 67.0, 69.1]}, "mean_static_permittivity": {"r²SCAN+rVV10": 70.5, "PBEsol": 83.8, "LDA": 63.8}, "principal_static_permittivities": {"r²SCAN+rVV10": [60.1, 74.3, 77.0], "PBEsol": [67.0, 88.8, 95.5], "LDA": [54.0, 67.9, 69.5]}, "optical_permittivity_along_a_b_c": {"PBEsol on the r²SCAN+rVV10 structure": [6.15, 6.16, 6.78], "PBEsol": [6.12, 6.12, 6.75], "LDA": [6.2, 6.22, 6.81]}, "along c (the most polarisable axis in PBEsol)": {"static_permittivity's_numerical_range": {"r²SCAN+rVV10": [73.5, 78.2], "PBEsol": [90.0, 97.8], "LDA": [67.3, 71.1]}, "permittivity_between_fields_of_±1_MV_per_cm": {"r²SCAN+rVV10": 75.1, "PBEsol": 92.3, "LDA": 68.3}, "polarisation_gained_in_each_field_uC_per_cm2": {"r²SCAN+rVV10": [6.57, 6.55], "PBEsol": [8.04, 8.13], "LDA": [5.96, 5.96]}, "energy_stored_in_each_field_J_per_cm3": {"r²SCAN+rVV10": [3.26, 3.24], "PBEsol": [3.97, 4.03], "LDA": [2.95, 2.95]}}, "soft_mode_along_a_b_c_per_cm": {"r²SCAN+rVV10": [131, 90, 120], "PBEsol": [125, 81, 94], "LDA": [88, 142, 131]}, "its_share_of_the_ions'_permittivity": {"r²SCAN+rVV10": [0.12, 0.08, 0.11], "PBEsol": [0.15, 0.28, 0.16], "LDA": [0.1, 0.12, 0.12]}, "the_cell's_lowest_and_highest_optical_vibration_per_cm": {"PBEsol": [79, 1193]}, "gap_eV": {"r²SCAN+rVV10": 2.52, "PBEsol": 2.14, "LDA": 2.11, "HSE06": 3.71, "dielectric-dependent hybrid": 3.58}, "dielectric-dependent_hybrid's_share_of_exact_exchange": 0.157, "space_group": {"r²SCAN+rVV10": "P1, with a polar distortion", "PBEsol": "P1, with a polar distortion", "LDA": "P1, with a polar distortion"}, "a_b_c_A": {"r²SCAN+rVV10": [4.521, 4.669, 2.905], "PBEsol": [4.532, 4.675, 2.899], "LDA": [4.487, 4.631, 2.877]}, "angles_deg": {"r²SCAN+rVV10": [89.5, 89.9, 89.6], "PBEsol": [89.4, 89.9, 89.6], "LDA": [89.5, 89.9, 89.6]}, "volume_per_formula_unit_A3": {"r²SCAN+rVV10": 30.65, "PBEsol": 30.71, "LDA": 29.89}, "mean_polar_shift_of_Ti_along_a_b_c_A": {"r²SCAN+rVV10": [-0.054, -0.035, -0.039], "PBEsol": [-0.058, -0.037, -0.04], "LDA": [-0.062, -0.033, -0.037]}, "polarisation_of_the_ions'_shifts_by_formal_charges_uC_per_cm2": {"r²SCAN+rVV10": 21.8, "PBEsol": 22.5, "LDA": 23.0}, "what_explains_them_in_r²SCAN+rVV10": {"by_element": {"Ti": {"mean_bond_A": 1.929, "shortest_bond_A": 1.739, "coordination": 5.4, "largest_shift_A": 0.32, "mean_PBEsol_born_charge_along_a_b_c_e": [5.67, 5.82, 6.36]}, "B": {"mean_bond_A": 1.439, "shortest_bond_A": 1.386, "coordination": 3.4, "largest_shift_A": 1.65, "mean_PBEsol_born_charge_along_a_b_c_e": [2.92, 1.95, 3.66]}, "O": {"largest_shift_A": 0.48, "mean_PBEsol_born_charge_along_a_b_c_e": [-2.72, -2.7, -3.09]}}, "framework's_bonds": {"ideal": 69, "lost": 4, "new": 1}, "cations_on_the_sites_beside_each_anion_vacancy": ["B B Ti"], "valence_edge": {"over_the_mean_potential_at_the_oxygen_cores_eV": 122.65, "elements'_shares": {"O": 0.98}}, "conduction_edge": {"over_the_mean_potential_at_the_oxygen_cores_eV": 125.18, "elements'_shares": {"Ti": 0.94, "O": 0.06}}}, "changes": {"from": "rutile TiO₂, stress-free", "1000 over the mean static permittivity": {"r²SCAN+rVV10": 11.1, "PBEsol": 9.8, "LDA": 11.6, "methods_agree_on_the_sign": "yes"}, "the permittivity between fields of ±1 MV/cm along the most polarisable axis": {"r²SCAN+rVV10": -228.9, "PBEsol": -322.7, "LDA": -203.7, "methods_agree_on_the_sign": "yes"}, "the gap, in eV": {"r²SCAN+rVV10": 0.31, "PBEsol": 0.27, "LDA": 0.27, "HSE06": 0.31, "dielectric-dependent hybrid": 0.58, "methods_agree_on_the_sign": "yes"}}, "r²SCAN+rVV10_structure": {"cell_A": [[4.535, 4.683, 0.024], [4.506, -4.655, -0.014], [-0.009, -0.036, -8.714]], "fractional_positions": {"Ti": "0.0008 0.4990 0.8684; 0.9712 0.4982 0.5227; 0.5119 0.0027 0.8311; 0.0083 0.9948 0.6687; 0.5035 0.9878 0.4974; 0.0012 0.0050 0.3312; 0.4983 0.9880 0.1654; 0.0004 0.0078 0.0044; 0.4830 0.5058 0.6512; 0.4857 0.4958 0.9937", "B": "0.7923 0.6295 0.1662; 0.6032 0.3705 0.3231", "O": "0.0105 0.1978 0.8369; 0.9999 0.7995 0.8304; 0.1922 0.4966 0.6600; 0.0059 0.2017 0.4932; 0.9979 0.7950 0.5017; 0.0302 0.1756 0.1672; 0.9508 0.7865 0.1722; 0.2108 0.5165 0.0001; 0.4985 0.3060 0.8354; 0.3072 0.0166 0.6619; 0.7030 0.0150 0.6664; 0.5252 0.3164 0.4659; 0.3074 0.9711 0.3285; 0.7008 0.0108 0.3343; 0.5089 0.3060 0.1877; 0.3098 0.9833 0.0019; 0.7014 0.0226 0.9953; 0.5086 0.6957 0.8269; 0.5084 0.7090 0.5142; 0.5776 0.7049 0.1522; 0.7998 0.4880 0.6747; 0.7848 0.4955 0.3130; 0.8055 0.5051 0.0234"}}, "notes_on_the_results": {"doubts": ["The rutile cell is partly rebuilt, since its framework has 1 bond that the ideal phase lacks.", "In r²SCAN+rVV10, PBEsol and the LDA the cell is polar, so its permittivity may be a frozen ferroelectric's, and far from that at room temperature."]}, "run_times": ["a search with the learned potential PET-MAD, 3 runs (35 atoms): 171 to 416 s each on 16 vCPUs (AMD EPYC, Intel Xeon).", "a search with the learned potential PET-MAD, 3 runs (35 atoms): 229 to 436 s each on 32 vCPUs (AMD EPYC, Intel Xeon).", "PBEsol relaxation in VASP, 17 runs (35 atoms): 196 to 1,209 s each on 32 vCPUs (AMD EPYC, Intel Xeon).", "PBEsol forces on displaced atoms in VASP, 26 runs (35 atoms): 1,057 to 2,108 s each on 32 vCPUs (AMD EPYC, Intel Xeon).", "r²SCAN+rVV10 relaxation in VASP, 3 runs (35 atoms): 852 to 1,335 s each on 32 vCPUs (AMD EPYC).", "PBEsol permittivity and Born charges by perturbation theory in VASP, 3 runs (35 atoms): 840 to 2,832 s each on 32 vCPUs (AMD EPYC, Intel Xeon).", "r²SCAN+rVV10 forces on displaced atoms in VASP, 16 runs (35 atoms): 762 to 1,440 s each on 32 vCPUs (AMD EPYC, Intel Xeon).", "r²SCAN+rVV10 relaxation under constant forces in VASP, 2 runs (35 atoms): 792 to 1,041 s each on 32 vCPUs (AMD EPYC).", "r²SCAN+rVV10 levels on a fine mesh in VASP (35 atoms): 450 s on 32 vCPUs (Intel Xeon).", "PBEsol relaxation under constant forces in VASP, 2 runs (35 atoms): 164 to 173 s each on 32 vCPUs (Intel Xeon).", "PBEsol levels on a fine mesh in VASP, 4 runs (35 atoms): 368 to 426 s each on 32 vCPUs (AMD EPYC).", "LDA relaxation in VASP, 3 runs (35 atoms): 187 to 587 s each on 32 vCPUs (AMD EPYC, Intel Xeon).", "LDA forces on displaced atoms in VASP, 11 runs (35 atoms): 362 to 1,831 s each on 32 vCPUs (AMD EPYC, Intel Xeon).", "LDA permittivity and Born charges by perturbation theory in VASP (35 atoms): 955 s on 32 vCPUs (AMD EPYC).", "LDA relaxation under constant forces in VASP, 2 runs (35 atoms): 130 to 202 s each on 32 vCPUs (AMD EPYC, Intel Xeon).", "LDA levels on a fine mesh in VASP (35 atoms): 201 s on 32 vCPUs (Intel Xeon).", "HSE06 single point in VASP, 3 runs (35 atoms): 498 to 1,558 s each on 32 vCPUs (AMD EPYC, Intel Xeon).", "dielectric-dependent hybrid single point in VASP (35 atoms): 749 s on 32 vCPUs (Intel Xeon)."]}